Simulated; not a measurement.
{"formula": "Mg2RuGa3", "space_group": "P6_3/mmc", "property": "Mössbauer parameters", "of": {"nucleus": "99Ru"}, "method": {"name": "r²SCAN", "program": "dft", "known_error": "In our tests its isomer shifts missed 11 measured ones by 0.06 mm/s on average, of a range of 1.9."}, "notes": ["The parameters are for atoms at rest. Velocities are for the γ ray of 89.4 keV. The coupling is eQVzz, for the excited level's tabulated quadrupole moment Q of +231 mb (Stone, IAEA, INDC(NDS)-0833, 2021).", "The hyperfine field rests on the calculated magnetic order, leaves out its orbital and dipolar parts, which can be as large, and isn't given as a value. In our tests on two oxides, with parallel spins, it was 0.9 and 2.9 times the measured one.", "The isomer shift is against Ru metal, from the density at the nucleus by a straight line that is fitted to the measured shifts of 11 sites. Four of those are complex ions, which we calculated in salts of our own choice. We haven't compared this nucleus's calculated couplings with measured ones.", "The gradients are those of the magnetic state, whose order, uneven filling of the orbitals or slight distortion can give a site a gradient or an asymmetry that the structure's symmetry forbids."], "caution": "The crystal's structure or ground state is in some doubt; see the notes after the results.", "values": {"sites": {"Ru": {"isomer_shift_mm_per_s": -0.43, "quadrupole_coupling_mm_per_s": -0.18, "Vzz_1e21_V_per_m2": -2.3, "asymmetry": 0, "Vzz_axis": "along c", "contact_hyperfine_field_T": null}}}, "structure": {"cell": {"a": 5.208, "c": 8.437}, "sites": [["Mg", "4f", "1/3", "2/3", 0.0449], ["Ru", "2a", 0, 0, 0], ["Ga", "6h", 0.8343, 0.6686, 0.25]], "relaxed_in": "r²SCAN", "starting_structure": "a calculated one from the Alexandria database"}, "ground_state": {"method": "r²SCAN", "program": "dft", "energy_above_hull_meV_per_atom": 48, "magnetic_order": "ferromagnetic"}, "notes_on_the_results": {"notes": ["At Ru the calculation gives a contact hyperfine field of −1.7 T, counted as positive along the crystal's net spin moment.", "By Löwdin's projections, Ru's d orbitals hold 7.72 electrons, and dxy + dx²−y² − (dxz + dyz)/2 − dz² is +0.16, with z along the axis of Vzz. These counts move charge from anions to cations, so they compare only between sites with like neighbours, and to about 0.03 electron. A positive imbalance makes Vzz more positive, but uneven p orbitals, which aren't counted, often outweigh it.", "The remaining notes are on the crystal's structure and ground state.", "The crystal lies 48 meV per atom above another structure of this formula, one built by analogy with a form of Mg₂MnGa₃, in space group Cmcm.", "DFT often gives a metal weak moments that the real one lacks, so this one's may not be real."]}, "run_times": {"this_property": ["r²SCAN single point with electric field gradients, 2 runs (12 atoms, spin-polarised): 42 s (1,152 k-points) and 42 s (600 k-points) on 16 vCPUs (Intel Xeon).", "r²SCAN single point (12 atoms, 600 k-points, spin-polarised): 49 s on 16 vCPUs (Intel Xeon).", "Together these used 35 vCPU-minutes."]}}